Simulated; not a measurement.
{"series": "Ions by the loss of H from GeHMeClₙ, in the gas", "what_changes": "the number of Cl ligands, n", "about": "These values are gathered from the members' own records, and the series may have further members that aren't given here. A pair of members is compared in the methods that have both. The methods disagree on it if two put it in opposite orders, each by more than any stated margin, and it's otherwise too close to tell if one is within that margin. Signs are counted likewise. A percentage is null where the mean size is within the margin. Agreement between methods doesn't show that they're right.", "quantities": [{"quantity": "the threshold at 0 K of dissociative attachment, with the electron on what is lost, in eV", "methods_and_checks": ["A threshold is the least energy that an electron has to bring for the parts at rest, with no barrier or resonance calculated, and a negative one means that the step gives out energy. Single points in PySCF, in a triple-zeta basis with diffuse functions (quadruple zeta for CCSD(T)), on ωB97X-D3(BJ) structures, with a shared spin–orbit shift and, unless the value is vertical, zero-point energy. A member may never have been made. Each ion has the lowest form that any start reached. Other isomers weren't searched for, and may lie lower. Thresholds of attachment aren't checked against measurements."], "members": [{"member": "e⁻ + GeHMe → GeMe + H⁻", "ωB97M-V": 2.12, "PBE0-D3(BJ)": 2.2, "r²SCAN-D4": 2.14, "B2GP-PLYP-D3(BJ)": 2.31, "CCSD(T)": 2.19}, {"member": "e⁻ + GeHMeCl → GeMeCl + H⁻", "ωB97M-V": 1.01, "PBE0-D3(BJ)": 1.26, "r²SCAN-D4": 1.28, "B2GP-PLYP-D3(BJ)": 1.28, "CCSD(T)": 1.11}, {"member": "e⁻ + GeHMeCl2 → GeMeCl2 + H⁻", "ωB97M-V": 2.62, "PBE0-D3(BJ)": 2.68, "r²SCAN-D4": 2.58, "B2GP-PLYP-D3(BJ)": 2.84, "CCSD(T)": 2.76}], "agreement": {"margin": 0.05, "all methods": {"on_each_member's_sign": {"agree": 3, "disagree": 0}, "on_each_pair's_order": {"agree": 3, "disagree": 0}}, "PBE0-D3(BJ) against ωB97M-V": {"on_each_member's_sign": {"agree": 3, "disagree": 0}, "on_each_pair's_order": {"agree": 3, "disagree": 0}, "mean_difference": 0.13, "mean_absolute_difference_as_percent_of_the_mean_size": 6.8, "mean_absolute_difference_in_changes_between_members_as_percent_of_their_mean_size": 11.8}, "r²SCAN-D4 against ωB97M-V": {"on_each_member's_sign": {"agree": 3, "disagree": 0}, "on_each_pair's_order": {"agree": 3, "disagree": 0}, "mean_difference": 0.0833, "mean_absolute_difference_as_percent_of_the_mean_size": 5.7, "mean_absolute_difference_in_changes_between_members_as_percent_of_their_mean_size": 19.3}, "B2GP-PLYP-D3(BJ) against ωB97M-V": {"on_each_member's_sign": {"agree": 3, "disagree": 0}, "on_each_pair's_order": {"agree": 3, "disagree": 0}, "mean_difference": 0.227, "mean_absolute_difference_as_percent_of_the_mean_size": 11.8, "mean_absolute_difference_in_changes_between_members_as_percent_of_their_mean_size": 5.0}, "CCSD(T) against ωB97M-V": {"on_each_member's_sign": {"agree": 3, "disagree": 0}, "on_each_pair's_order": {"agree": 3, "disagree": 0}, "mean_difference": 0.103, "mean_absolute_difference_as_percent_of_the_mean_size": 5.4, "mean_absolute_difference_in_changes_between_members_as_percent_of_their_mean_size": 4.3}}}, {"quantity": "the threshold at 0 K of dissociative ionisation, in eV", "methods_and_checks": ["A threshold is the least energy that an electron has to bring for the parts at rest, with no barrier or resonance calculated, and a negative one means that the step gives out energy. Single points in PySCF, in a triple-zeta basis with diffuse functions (quadruple zeta for CCSD(T)), on ωB97X-D3(BJ) structures, with a shared spin–orbit shift and, unless the value is vertical, zero-point energy. A member may never have been made. Each ion has the lowest form that any start reached. Other isomers weren't searched for, and may lie lower. The check that follows covers only the members that are marked as within it. On 16 measured thresholds of dissociative ionisation (of halomethanes, three hydrides and three carbonyls), ωB97M-V is off by a mean of 0.25 eV (2.1%), which passes the limit of 3% that was set beforehand, as do its trends."], "members": [{"member": "e⁻ + GeHMe → GeMe⁺ + H + 2 e⁻", "ωB97M-V": 9.78, "PBE0-D3(BJ)": 9.8, "r²SCAN-D4": 9.94, "B2GP-PLYP-D3(BJ)": 9.77, "CCSD(T)": 9.92}, {"member": "e⁻ + GeHMeCl → GeMeCl⁺ + H + 2 e⁻", "ωB97M-V": 10.56, "PBE0-D3(BJ)": 10.52, "r²SCAN-D4": 10.59, "B2GP-PLYP-D3(BJ)": 10.53, "CCSD(T)": 10.7}, {"member": "e⁻ + GeHMeCl2 → GeMeCl2⁺ + H + 2 e⁻", "ωB97M-V": 11.04, "PBE0-D3(BJ)": 10.94, "r²SCAN-D4": 11.01, "B2GP-PLYP-D3(BJ)": 10.98, "CCSD(T)": 11.13}], "agreement": {"margin": 0.05, "all methods": {"on_each_member's_sign": {"agree": 3, "disagree": 0}, "on_each_pair's_order": {"agree": 3, "disagree": 0}}, "PBE0-D3(BJ) against ωB97M-V": {"on_each_member's_sign": {"agree": 3, "disagree": 0}, "on_each_pair's_order": {"agree": 3, "disagree": 0}, "mean_difference": -0.04, "mean_absolute_difference_as_percent_of_the_mean_size": 0.5, "mean_absolute_difference_in_changes_between_members_as_percent_of_their_mean_size": 9.5}, "r²SCAN-D4 against ωB97M-V": {"on_each_member's_sign": {"agree": 3, "disagree": 0}, "on_each_pair's_order": {"agree": 3, "disagree": 0}, "mean_difference": 0.0533, "mean_absolute_difference_as_percent_of_the_mean_size": 0.7, "mean_absolute_difference_in_changes_between_members_as_percent_of_their_mean_size": 15.1}, "B2GP-PLYP-D3(BJ) against ωB97M-V": {"on_each_member's_sign": {"agree": 3, "disagree": 0}, "on_each_pair's_order": {"agree": 3, "disagree": 0}, "mean_difference": -0.0333, "mean_absolute_difference_as_percent_of_the_mean_size": 0.3, "mean_absolute_difference_in_changes_between_members_as_percent_of_their_mean_size": 4.0}, "CCSD(T) against ωB97M-V": {"on_each_member's_sign": {"agree": 3, "disagree": 0}, "on_each_pair's_order": {"agree": 3, "disagree": 0}, "mean_difference": 0.123, "mean_absolute_difference_as_percent_of_the_mean_size": 1.2, "mean_absolute_difference_in_changes_between_members_as_percent_of_their_mean_size": 4.0}}}, {"quantity": "the threshold at 0 K of dissociative attachment, with the electron on what remains, in eV", "methods_and_checks": ["A threshold is the least energy that an electron has to bring for the parts at rest, with no barrier or resonance calculated, and a negative one means that the step gives out energy. Single points in PySCF, in a triple-zeta basis with diffuse functions (quadruple zeta for CCSD(T)), on ωB97X-D3(BJ) structures, with a shared spin–orbit shift and, unless the value is vertical, zero-point energy. A member may never have been made. Each ion has the lowest form that any start reached. Other isomers weren't searched for, and may lie lower. Thresholds of attachment aren't checked against measurements."], "members": [{"member": "e⁻ + GeHMe → GeMe⁻ + H", "ωB97M-V": 2.17, "PBE0-D3(BJ)": 1.94, "r²SCAN-D4": 1.86, "B2GP-PLYP-D3(BJ)": 2.07, "CCSD(T)": 2.09}, {"member": "e⁻ + GeHMeCl → GeMeCl⁻ + H", "ωB97M-V": 0.81, "PBE0-D3(BJ)": 0.8, "r²SCAN-D4": 0.84, "B2GP-PLYP-D3(BJ)": 0.81, "CCSD(T)": 0.83}, {"member": "e⁻ + GeHMeCl2 → GeMeCl2⁻ + H", "ωB97M-V": 0.47, "PBE0-D3(BJ)": 0.5, "r²SCAN-D4": 0.51, "B2GP-PLYP-D3(BJ)": 0.51, "CCSD(T)": 0.58}], "agreement": {"margin": 0.05, "all methods": {"on_each_member's_sign": {"agree": 3, "disagree": 0}, "on_each_pair's_order": {"agree": 3, "disagree": 0}}, "PBE0-D3(BJ) against ωB97M-V": {"on_each_member's_sign": {"agree": 3, "disagree": 0}, "on_each_pair's_order": {"agree": 3, "disagree": 0}, "mean_difference": -0.07, "mean_absolute_difference_as_percent_of_the_mean_size": 7.8, "mean_absolute_difference_in_changes_between_members_as_percent_of_their_mean_size": 15.3}, "r²SCAN-D4 against ωB97M-V": {"on_each_member's_sign": {"agree": 3, "disagree": 0}, "on_each_pair's_order": {"agree": 3, "disagree": 0}, "mean_difference": -0.08, "mean_absolute_difference_as_percent_of_the_mean_size": 11.0, "mean_absolute_difference_in_changes_between_members_as_percent_of_their_mean_size": 20.6}, "B2GP-PLYP-D3(BJ) against ωB97M-V": {"on_each_member's_sign": {"agree": 3, "disagree": 0}, "on_each_pair's_order": {"agree": 3, "disagree": 0}, "mean_difference": -0.02, "mean_absolute_difference_as_percent_of_the_mean_size": 4.1, "mean_absolute_difference_in_changes_between_members_as_percent_of_their_mean_size": 8.2}, "CCSD(T) against ωB97M-V": {"on_each_member's_sign": {"agree": 3, "disagree": 0}, "on_each_pair's_order": {"agree": 3, "disagree": 0}, "mean_difference": 0.0167, "mean_absolute_difference_as_percent_of_the_mean_size": 6.1, "mean_absolute_difference_in_changes_between_members_as_percent_of_their_mean_size": 11.2}}}]}